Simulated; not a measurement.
{"material": "amorphous Hf₄₄Ba₂₇Si₂₀Al₉ oxide", "family": "optical oxide films and glasses", "design": {"base": "Hf", "second": "Al", "second_percent": 9, "third": "Ba", "third_percent": 27, "fourth": "Si", "fourth_percent": 20}, "nominal_atomic_percent": {"Al": 3.35, "Ba": 10.06, "Hf": 16.39, "O": 62.76, "Si": 7.45}, "method": "One cell of this glass, which learned potentials quenched from the melt and DFT then relaxed. One cell's values scatter about the glass's. Springs kept the hot anions from pairing. So fast a quench leaves more disorder than a real glass has, and the composition may really crystallise or unmix. VASP then calculated the cells in r²SCAN+rVV10 at one k-point, without spin. A learned potential proposes how the ions follow a strain or a field, and directions in which it slides are pinned. That can leave one cell's modulus a fifth too high. The moduli are Voigt's averages, an upper bound. Neighbours are counted within 1.32 times the cation's usual distance to its three nearest anions, and their means are over the cations. The mean bond length averages each kind of bond's median. The formation energy is from the elements' crystals and molecules, with no correction. The electrons' responses are plain r²SCAN's. The spectrum is of independent electrons on a finer mesh, with the empty bands raised by HSE06's shift. Tauc's line is fitted where α is 30,000 to 200,000 per cm, and no gap is given where it ends well below the cells' lowest transitions. The index is at 633 nm, from ε∞ in a finite field, with that spectrum's dispersion.", "check_against_measurements": {"summary": "Against measurements on dense films and bulk glasses of oxides and oxynitrides, this method's mean error, and its root-mean-square error in a change, were: density 1% low and 5% (45 cases); Young's modulus 18% low and 21% (29 cases); index 1% high and 3% (34 cases); dielectric constant κ 3% low and 37% (76 cases); Tauc gap 13% low and 23% (31 cases, and 1 with no value). Over amorphous materials of all sorts, they were 1% high and 2% for 50 bond lengths, and 1% high and 13% for 53 coordination numbers. No formation energy or thermal conductivity was compared.", "properties": {"density": {"bar": "met", "least_change_taken_as_resolved": "12%"}, "Young's modulus": {"bar": "missed, with an error in a change of 21% (23% among films), against a bar of 11% and 64% for predicting no change", "least_change_taken_as_resolved": "26%"}, "refractive index": {"bar": "missed, with an error in a change of 4.1% among films, against a bar of 3.5% and 19% for predicting no change", "least_change_taken_as_resolved": "7%"}, "dielectric constant κ": {"bar": "missed, with an error in a change of 37% (45% among films), against a bar of 15% and 90% for predicting no change", "least_change_taken_as_resolved": "57%"}, "Tauc gap": {"bar": "missed, with an error in a change of 23%, against a bar of 9% and 39% for predicting no change", "least_change_taken_as_resolved": "26%"}, "mean bond length": {"bar": "missed, with an error in a change of 2.7% among films, against a bar of 2% and 22% for predicting no change", "least_change_taken_as_resolved": "4%"}, "mean coordination number": {"bar": "missed, with an error in a change of 13% (15% among films), against a bar of 10% and 69% for predicting no change", "least_change_taken_as_resolved": "17%"}}}, "atoms_in_the_cell": {"Al": 4, "Ba": 10, "Hf": 16, "O": 62, "Si": 7}, "density_g_per_cm3": 6.038, "youngs_modulus_gpa": 78.76, "mean_coordination": 5.757, "mean_bond_length_angstrom": 2.247, "formation_energy_ev_per_atom": -3.437, "static_dielectric_constant": 12.509, "refractive_index": 1.811, "tauc_gap_ev": 5.708, "bulk_modulus_gpa": 67.775, "shear_modulus_gpa": 30.146, "electronic_dielectric_constant": 3.205, "hse06_gap_between_levels_at_gamma_ev": 4.26, "failures": [], "structure_from_the_learned_potential": {"cubic_cell_side_angstrom": 11.52, "positions_angstrom": {"Al": [[4.92, 4.068, 10.388], [7.195, 0.689, 3.048], [0.821, 8.84, 10.144], [3.789, 9.983, 6.966]], "Ba": [[8.778, 10.897, 0.117], [6.021, 1.056, 8.194], [8.738, 3.618, 2.224], [3.129, 7.311, 4.751], [1.316, 1.203, 2.113], [7.768, 5.4, 7.63], [10.696, 2.066, 8.085], [4.779, 3.304, 3.341], [2.93, 6.53, 0.643], [2.078, 0.389, 9.446]], "Hf": [[6.658, 6.756, 0.142], [10.756, 4.934, 5.145], [5.215, 0.852, 0.486], [9.145, 7.083, 2.242], [8.974, 11.008, 6.125], [0.922, 10.42, 5.687], [10.713, 6.012, 11.171], [6.604, 8.917, 5.907], [5.922, 9.151, 2.047], [4.676, 6.645, 8.217], [10.358, 8.275, 5.034], [2.83, 1.463, 5.912], [10.034, 9.619, 8.634], [4.458, 9.276, 10.112], [1.862, 4.537, 7.257], [4.2, 11.034, 3.787]], "O": [[5.312, 8.433, 0.186], [7.403, 2.057, 4.214], [5.725, 5.047, 0.097], [0.481, 4.516, 11.089], [11.004, 11.028, 1.733], [7.036, 10.915, 6.378], [3.177, 3.094, 6.882], [2.199, 2.705, 4.243], [8.621, 6.084, 0.233], [7.64, 5.834, 2.891], [4.613, 8.936, 8.087], [9.391, 1.422, 5.772], [10.643, 5.979, 1.649], [1.602, 2.124, 11.305], [4.025, 9.346, 2.676], [6.785, 1.766, 1.689], [3.152, 4.257, 10.719], [2.427, 9.414, 10.276], [10.62, 9.685, 6.67], [1.018, 5.875, 8.494], [10.617, 10.824, 4.485], [6.446, 8.024, 3.997], [7.717, 8.265, 1.361], [6.507, 9.978, 9.59], [2.245, 11.315, 4.447], [0.373, 7.564, 11.243], [6.366, 10.791, 0.872], [3.736, 0.182, 7.333], [9.249, 11.394, 8.132], [10.004, 6.033, 9.146], [0.719, 8.605, 4.671], [3.25, 6.018, 7.042], [8.52, 9.171, 5.191], [11.328, 10.336, 9.966], [1.422, 5.159, 5.157], [8.722, 11.386, 2.793], [9.942, 8.887, 2.933], [10.628, 6.687, 6.597], [6.193, 10.824, 3.451], [11.494, 3.907, 3.528], [6.091, 7.173, 6.764], [2.524, 4.862, 2.749], [5.374, 5.536, 4.348], [8.099, 8.735, 7.743], [11.512, 8.16, 8.65], [5.459, 6.895, 2.024], [7.516, 2.869, 6.912], [4.513, 1.222, 4.866], [1.442, 3.218, 8.935], [1.012, 0.692, 6.721], [4.318, 11.295, 10.556], [3.971, 0.794, 2.057], [6.767, 7.28, 9.625], [9.002, 3.953, 5.031], [11.368, 4.003, 6.776], [8.847, 8.885, 10.108], [5.366, 2.367, 10.633], [5.391, 4.846, 8.841], [3.915, 7.206, 9.917], [2.163, 9.434, 6.805], [9.875, 6.54, 4.171], [4.655, 9.663, 5.453]], "Si": [[1.69, 3.536, 10.526], [1.591, 4.159, 3.826], [6.214, 6.488, 3.419], [8.251, 2.56, 5.523], [7.442, 8.727, 9.246], [10.115, 10.547, 2.958], [11.182, 6.621, 8.17]]}}, "structure_relaxed_by_dft": {"cubic_cell_side_angstrom": 11.497, "positions_angstrom": {"Al": [[4.912, 4.063, 10.356], [7.174, 0.68, 3.048], [0.817, 8.834, 10.137], [3.779, 9.957, 6.956]], "Ba": [[8.732, 10.759, 0.149], [5.979, 1.061, 8.163], [8.742, 3.594, 2.24], [3.12, 7.298, 4.725], [1.338, 1.189, 2.113], [7.783, 5.393, 7.581], [10.669, 2.083, 8.051], [4.784, 3.281, 3.327], [2.926, 6.534, 0.638], [2.068, 0.392, 9.426]], "Hf": [[6.636, 6.741, 0.136], [10.735, 4.944, 5.128], [5.208, 0.858, 0.483], [9.125, 7.068, 2.247], [8.944, 10.991, 6.115], [0.919, 10.396, 5.692], [10.677, 6.01, 11.151], [6.583, 8.915, 5.891], [5.897, 9.121, 2.058], [4.687, 6.624, 8.187], [10.329, 8.268, 5.029], [2.811, 1.465, 5.898], [10.019, 9.614, 8.618], [4.461, 9.262, 10.089], [1.862, 4.534, 7.234], [4.188, 11.013, 3.787]], "O": [[5.309, 8.417, 0.184], [7.38, 2.057, 4.208], [5.698, 5.039, 0.096], [0.469, 4.513, 11.06], [10.984, 11.022, 1.725], [7.005, 10.909, 6.371], [3.177, 3.084, 6.881], [2.185, 2.697, 4.245], [8.599, 6.083, 0.219], [7.612, 5.812, 2.883], [4.65, 8.936, 8.06], [9.388, 1.416, 5.735], [10.609, 5.94, 1.656], [1.587, 2.122, 11.285], [3.999, 9.318, 2.679], [6.757, 1.764, 1.694], [3.146, 4.252, 10.69], [2.425, 9.404, 10.269], [10.596, 9.672, 6.66], [1.046, 5.883, 8.476], [10.61, 10.785, 4.485], [6.425, 8.002, 3.991], [7.697, 8.254, 1.357], [6.53, 9.946, 9.603], [2.242, 11.286, 4.448], [0.354, 7.567, 11.239], [6.34, 10.771, 0.895], [3.714, 0.175, 7.312], [9.222, 11.389, 8.121], [9.995, 6.007, 9.119], [0.719, 8.582, 4.666], [3.254, 6.006, 7.01], [8.493, 9.166, 5.168], [11.3, 10.328, 9.96], [1.419, 5.152, 5.13], [8.707, 11.373, 2.815], [9.924, 8.874, 2.918], [10.619, 6.688, 6.582], [6.185, 10.782, 3.464], [11.461, 3.892, 3.508], [6.094, 7.158, 6.734], [2.526, 4.841, 2.72], [5.33, 5.519, 4.339], [8.088, 8.726, 7.71], [11.493, 8.156, 8.639], [5.442, 6.887, 2.019], [7.528, 2.851, 6.92], [4.512, 1.22, 4.863], [1.443, 3.218, 8.91], [0.997, 0.699, 6.713], [4.319, 11.28, 10.519], [3.969, 0.791, 2.062], [6.741, 7.248, 9.585], [8.983, 3.952, 5.023], [11.337, 4.028, 6.77], [8.856, 8.797, 10.075], [5.373, 2.369, 10.602], [5.387, 4.828, 8.81], [3.914, 7.204, 9.88], [2.154, 9.41, 6.82], [9.822, 6.531, 4.169], [4.629, 9.643, 5.437]], "Si": [[1.68, 3.537, 10.501], [1.58, 4.148, 3.799], [6.189, 6.464, 3.417], [8.24, 2.555, 5.513], [7.443, 8.684, 9.218], [10.102, 10.533, 2.956], [11.176, 6.613, 8.155]]}}, "run_times": ["melt and quench on the learned potential PET-MAD-S 1.6, 5 runs (97 to 100 atoms): 4,236 to 5,547 s each on 4 vCPUs (AMD EPYC, Intel Xeon).", "r²SCAN+rVV10 relaxation in VASP, 6 runs (97 to 100 atoms): 329 to 748 s each on 16 vCPUs (AMD EPYC, Intel Xeon).", "r²SCAN response to a field in VASP, 4 runs (99 to 100 atoms): 935 to 3,220 s each on 16 vCPUs (AMD EPYC, Intel Xeon).", "r²SCAN+rVV10 force constants in VASP, 4 runs (99 to 100 atoms): 502 to 773 s each on 16 vCPUs (AMD EPYC, Intel Xeon).", "r²SCAN+rVV10 elastic constants in VASP, 4 runs (97 to 99 atoms): 847 to 1,792 s each on 16 vCPUs (AMD EPYC).", "HSE06 levels in VASP, 4 runs (99 to 100 atoms): 249 to 337 s each on 16 vCPUs (AMD EPYC).", "r²SCAN optical spectrum in VASP, 4 runs (99 to 100 atoms): 552 to 1,020 s each on 16 vCPUs (AMD EPYC, Intel Xeon).", "r²SCAN+rVV10 elastic constants in VASP, with no result, 2 runs: 1,011 to 1,060 s each on 16 vCPUs (AMD EPYC).", "melt and quench on the learned potential PET-MAD-S 1.6 (with VASP's single points, to correct its pressure) (99 atoms): 5,863 s on 4 vCPUs (AMD EPYC)."]}